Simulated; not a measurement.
{"formula": "La2CuO4", "space_group": "Cmce", "property": "orbital make-up of the electronic states", "method": {"name": "r²SCAN+U (U = 3 eV on Cu), with Löwdin's projections of the states", "program": "our DFT code", "known_error": "In our tests on eleven compounds of Cr to Ni, VASP's U, which acts on other orbitals than our DFT code's, gave the d states 1 to 9 points more of the valence edge, in one made the lowest empty state another band's, and moved the d states' centre up by up to 0.4 eV and the anion's p down by up to 0.6 in the five where those were compared, while another choice of orbitals often changes a share by 10 to 60% of itself."}, "notes": ["Our DFT code projects the states on free atoms' orbitals, made orthogonal by Löwdin's method, and our own script averages over energy, so counts and shares are approximate.", "A shell's centre is the mean energy of the middle 80% of its filled states, over all its element's atoms, and its marks are the means around their 10% and 90% points. Its count includes its share of the bonds, so a formally empty shell has one too.", "What a shell has below the lowest energy that is counted, as in the 2s bands of N, O and F, is left out, so its count can be short.", "Energies are from the valence-band top, and states are counted down to −12 eV. A shell may have gaps between its marks, so its centre is a mean and needn't be a level. Weight in a distant band can pull a mark far out, and the centre too.", "The U lowers the filled states of the shell that it acts on and raises the empty ones, so these figures depend on its size.", "The shares of the highest filled and the lowest empty state are means over any states that are degenerate with them. Those within 0.3 eV can differ, since a flatter band nearby can outweigh that state.", "The rest of the states lies in shells that aren't named, such as most elements' outer s, or in no orbital, as between the atoms. Most metals' empty p shells aren't projected on, so their neighbours' counts and shares take in part of that weight.", "The d shell of La is wide enough to take in part of the neighbours' states, so its weight in the filled states can be too high.", "The f shell of La is empty in the free atom, so its count is mixed in from other states, and its weight in the filled states depends much on the projection.", "The remaining notes are on the crystal's structure and ground state.", "A real form can lie above another if it is made at high pressure or temperature. DFT can also misrank two forms, as r²SCAN puts rutile above anatase, and hcp Co above bcc.", "In our tests on ten oxides and oxychlorides of divalent Cu, the gap in r²SCAN with a U missed measured ones by 0.4 eV on average, and was from 1.0 too narrow to 0.4 too wide.", "r²SCAN+U can choose the wrong magnetic order, or give one to a crystal that really has none."], "caution": "The crystal's structure or ground state is in some doubt; see the notes after the results.", "values": {"filled_shells": {"La 5d": {"electrons_per_atom": 1.2, "centre_eV": -2.82, "lower_mark_eV": -4.7, "upper_mark_eV": -1.5}, "La 4f": {"electrons_per_atom": 0.2, "centre_eV": -1.97, "lower_mark_eV": -3.9, "upper_mark_eV": -1.0}, "Cu 3d": {"electrons_per_atom": 9.2, "centre_eV": -3.49, "lower_mark_eV": -5.5, "upper_mark_eV": -1.1}, "O 2p": {"electrons_per_atom": 4.9, "centre_eV": -2.44, "lower_mark_eV": -4.9, "upper_mark_eV": -1.0}}, "shares_within_0.3_eV_of_the_valence_band_top_percent": {"O 2p": 62, "Cu 3d": 29, "La 5d": 2, "La 4f": 1, "the rest": 5}, "shares_within_0.3_eV_of_the_conduction_band_bottom_percent": {"Cu 3d": 65, "O 2p": 22, "La 4f": 1, "La 5d": 1, "the rest": 11}, "shares_of_the_highest_filled_state_percent": {"O 2p": 74, "Cu 3d": 22, "La 4f": 1, "the rest": 3}, "shares_of_the_lowest_empty_state_percent": {"Cu 3d": 66, "O 2p": 19, "La 4f": 1, "La 5d": 1, "the rest": 13}}, "structure": {"cell": {"a": 5.342, "b": 13.097, "c": 5.477}, "sites": [["La", "8f", 0, 0.1389, 0.4884], ["Cu", "4a", 0, 0, 0], ["O", "8e", 0.25, 0.4893, 0.25], ["O", "8f", 0, 0.1854, 0.0543]], "relaxed_in": "r²SCAN+U (U = 3 eV on Cu)", "starting_structure": "a calculated one from the Materials Project"}, "ground_state": {"method": "r²SCAN+U", "program": "our DFT code", "energy_above_hull_meV_per_atom": 22, "magnetic_order": "antiferromagnetic"}, "notes_on_the_results": {"notes": ["The remaining notes are on the crystal's structure and ground state.", "The crystal's relaxation began in space group Cmc2_1 with 42 atoms in the primitive cell, and ended within 0.03 Å of the higher symmetry of space group Cmce.", "The crystal lies 22 meV per atom above another structure of this formula, one from the Materials Project in space group I4/mmm.", "The electrons with a U may settle in several states, and this is the lowest that a search found in this cell."]}, "run_times": {"this_property": ["Our DFT code, r²SCAN+U single point with density of states (42 atoms, 5×5×5 k-mesh, 1,210-point k-mesh for the density of states, spin-polarised): 64 min on 16 vCPUs (Intel Xeon)."]}}